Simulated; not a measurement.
{"formula": "YRh3Si2", "space_group": "Imma", "property": "surface energy and work function", "of": {"face": "(1 1 0)", "terminations": ["half a plane of Si, with Rh at 0.45 Å beneath it as cut", "half a plane of Si, with Rh at 0.79 Å beneath it as cut"]}, "method": {"name": "r²SCAN on a slab", "program": "dft", "known_error": "In our r²SCAN tests, work functions were 0.2 eV too low on average and up to 0.7 (37 faces of 16 crystals), and five elements' mean surface energies within 21% of measurement; compounds' are untested."}, "notes": ["The surface stress is rough: in our test on one face of a metal, it went from 0.8 to 1.9 N/m with the mesh and the thickness.", "The cut leaves half of one plane on each side, and a face that ends in a whole plane can have very different values.", "The cut breaks 18.2 Rh–Si (2.40 to 2.45 Å), 18.2 Y–Rh (3.07 to 3.53 Å), 9.1 Rh–Rh (2.77 to 3.07 Å), 7.6 Y–Si (3.15 to 3.28 Å), 3.0 Y–Y (3.60 Å) and 1.5 Si–Si (2.62 Å) bonds per nm², for the two new faces together.", "The slab's two sides differ, so its energy and stress are their means, and any pair of numbers is in the order of the terminations.", "The slab is bare and stoichiometric. A learned potential (PET-OMat) chose its cut and starting positions, from which r²SCAN relaxed it, with its middle held. A reconstruction may have been missed, and no other thickness was tried."], "caution": "The crystal's structure or ground state is in some doubt; see the notes after the results.", "values": {"mean_surface_energy_J_per_m2": 2.17, "work_function_eV": [4.7, 4.04], "mean_tensile_surface_stress_averaged_over_directions_N_per_m": 1.2, "outer_atoms_move_out_from_slab_middle_A": [{"Si": -0.06}, {"Si": -0.04}]}, "structure": {"cell": {"a": 7.133, "b": 9.571, "c": 5.522}, "sites": [["Y", "4e", 0, 0.25, 0.7081], ["Rh", "4c", 0.25, 0.25, 0.25], ["Rh", "8f", 0.2848, 0, 0], ["Si", "8h", 0, 0.078, 0.1954]], "relaxed_in": "r²SCAN", "starting_structure": "a calculated one from the Materials Project", "slab": {"atoms": 48, "thickness_A": 11.4, "surface_cell": {"a": 5.52, "b": 11.94, "gamma": 90.0}}}, "ground_state": {"method": "r²SCAN", "program": "dft", "energy_above_hull_meV_per_atom": 0, "magnetic_order": "none"}, "notes_on_the_results": {"notes": ["Another cut of this face gives 2.19 J/m², as the mean of its two sides.", "Another cut of this face gives 2.14 J/m².", "The remaining notes are on the crystal's structure and ground state.", "Learned potentials relaxed some other structures of this formula and put them higher, and DFT didn't calculate them, so one may still be lower."]}, "run_times": {"this_property": ["The learned potential PET-OMat, first guess at the structure, which DFT may not use (12 atoms): 9 s on 4 vCPUs (Intel Xeon).", "The learned potential PET-OMat, screening and relaxations of candidate slabs, 3 runs (at most 112 atoms): from 58 s (1 face) to 3.8 min (12 faces) on 16 vCPUs (Intel Xeon), summing to 5.7 min.", "r²SCAN relaxation in a fixed cell, 6 runs (cell with vacuum): from 54 s (36 atoms, 42 k-points, 5 steps) to 2.4 min (48 atoms, 28 k-points, 5 steps) on 16 vCPUs (AMD EPYC), summing to 8.6 min.", "r²SCAN single point, 12 runs: from 29 s (12 atoms, 1,215 k-points) to 2.6 min (48 atoms, 50 k-points, cell with vacuum) on 16 vCPUs (AMD EPYC), summing to 15 min.", "Together these used 7.8 vCPU-hours.", "These runs were for 6 cuts of its faces together."]}}